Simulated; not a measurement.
{"formula": "Cd2Mn2O7", "space_group": "P-1", "property": "magnetic ordering temperature, exchange couplings and magnons", "method": {"name": "r²SCAN+U (U = 1.7 eV on Mn) fit to collinear orders' energies, with a classical Monte Carlo", "program": "The DFT code and UppASD 6.0.2", "known_error": "On oxides and fluorides with a U it was mostly too low, and came within a quarter of the measured ordering temperature for 7 of 9 in our first test but only 1 of 11 in a second, where it gave 0.1 to 2 times the measured one, and it was far too high for a ferromagnetic iodide."}, "notes": ["These values belong to the calculated collinear order, which may well not be the real one, and another order would have others.", "The couplings are from the energies of collinear orders, with the relaxed crystal held. 26 runs were made, in cells of up to 44 atoms. The k-meshes have 18 to 36 points.", "The magnons are from linear spin-wave theory without anisotropy.", "The Curie–Weiss temperature is much rougher than an ordering temperature, and can have the wrong sign where couplings compete.", "A coupling's neighbours are the number of such pairs that an atom of its first site has, on average.", "With the same couplings, quantum spins S would have mean-field and Curie–Weiss temperatures (S + 1)/S times as large as these classical ones.", "With a U the couplings and magnons may still be too strong. Classical spins order too low, which can hide that in the temperature.", "An element's sites are numbered as they come in the structure.", "The remaining notes are on the crystal's structure and ground state.", "In our tests on oxides, the gap in r²SCAN with a U missed measured ones by 0.5 eV on average, and was about as often too wide as too narrow.", "r²SCAN+U can choose the wrong magnetic order, or give one to a crystal that really has none."], "caution": "Some of these results are doubtful; see the notes after them.", "structure": {"cell": {"a": 6.545, "b": 6.844, "c": 6.932, "alpha": 83.6, "beta": 63.35, "gamma": 80.98}, "sites": [["Cd", "2i", 0.2438, 0.3431, 0.3367], ["Cd", "2i", 0.2449, 0.956, 0.7445], ["Mn", "2i", 0.2329, 0.4418, 0.8557], ["Mn", "2i", 0.2889, 0.8386, 0.2469], ["O", "2i", 0.0479, 0.4094, 0.1301], ["O", "2i", 0.1424, 0.67, 0.4274], ["O", "2i", 0.145, 0.9533, 0.1093], ["O", "2i", 0.2537, 0.2872, 0.678], ["O", "2i", 0.3485, 0.0086, 0.3738], ["O", "2i", 0.3813, 0.6382, 0.752], ["O", "2i", 0.4601, 0.288, 0.931]], "relaxed_in": "r²SCAN+U (U = 1.7 eV on Mn)", "starting_structure": "a guess, made by putting other elements into another crystal's structure, and relaxing or resizing it with learned potentials"}, "values": {"neel_temperature_K": 22, "mean_field_temperature_K": 50, "curie_weiss_temperature_K": 24, "model_keeps_the_order": true, "magnon_bandwidth_meV": 22, "fastest_magnon_speed_km_per_s": 2.3, "slowest_magnon_speed_km_per_s": 0.63, "mean_spins_with_what_they_induce_μB": {"Mn1": 2.0, "Mn2": 2.0}, "chief_couplings": [{"pair": "Mn1–Mn1", "distance_Å": 2.84, "neighbours": 1, "spins": "opposed", "J_meV": 2.0}, {"pair": "Mn1–Mn1", "distance_Å": 4.66, "neighbours": 1, "spins": "opposed", "J_meV": -1.5}, {"pair": "Mn1–Mn2", "distance_Å": 3.23, "neighbours": 1, "spins": "parallel", "J_meV": 8.2}, {"pair": "Mn1–Mn2", "distance_Å": 4.21, "neighbours": 1, "spins": "opposed", "J_meV": 0.5}, {"pair": "Mn1–Mn2", "distance_Å": 4.52, "neighbours": 1, "spins": "parallel", "J_meV": 0.8}, {"pair": "Mn1–Mn2", "distance_Å": 4.66, "neighbours": 1, "spins": "opposed", "J_meV": -0.39}, {"pair": "Mn1–Mn2", "distance_Å": 4.74, "neighbours": 1, "spins": "opposed", "J_meV": -0.3}, {"pair": "Mn1–Mn2", "distance_Å": 5.86, "neighbours": 1, "spins": "opposed", "J_meV": -1.5}, {"pair": "Mn1–Mn2", "distance_Å": 5.86, "neighbours": 1, "spins": "parallel", "J_meV": 0.6}, {"pair": "Mn2–Mn2", "distance_Å": 4.0, "neighbours": 1, "spins": "opposed", "J_meV": -1.9}, {"pair": "Mn2–Mn2", "distance_Å": 4.32, "neighbours": 1, "spins": "opposed", "J_meV": -1.1}, {"pair": "Mn2–Mn2", "distance_Å": 5.65, "neighbours": 1, "spins": "opposed", "J_meV": -0.6}]}, "ground_state": {"method": "r²SCAN+U", "program": "dft", "energy_above_hull_meV_per_atom": 164, "magnetic_order": "antiferromagnetic"}, "notes_on_the_results": {"notes": ["They are fitted to E = −Σ J e·e over pairs of unit vectors, so a positive J favours parallel spins. There are 16 couplings, out to 6.1 Å, which take in those of longer bonds. Of the couplings, 4 are too small to tell from none, and taken as none. The fit has no separate term for one bond within that reach, at 6.10 Å, so its coupling is either missing or taken in by others. The fit misses the energies by 0.15 meV per spin, where those energies span 12 meV per spin. So large a misfit could hide weak couplings that matter, so the results are rough.", "All of one atom's couplings add up to: Mn1 +10.7, Mn2 +14.9 meV. In such a sum each counts as positive where it favours this order. In the model, parallel spins lie 3.3 meV per spin above this order, with the structure held.", "In the model this order is stable against every small turn, so no spiral, canting or other order lies lower."]}, "run_times": {"this_property": ["r²SCAN+U single point, 26 runs (spin-polarised): from 14 s (22 atoms, 36 k-points) to 42 s (44 atoms, 18 k-points) on 16 vCPUs (Intel Xeon), summing to 11 min.", "UppASD, classical Heisenberg Monte Carlo temperature scan with the model's ground state and spin waves (4 spins and 19 couplings per cell, supercells of some thousands of spins): 16 s on 16 vCPUs (AMD EPYC).", "Together these used 3.0 vCPU-hours."]}}